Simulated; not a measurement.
{"formula": "Zn2AlCr3Se8", "space_group": "R-3m", "property": "refractive index and optical absorption", "method": {"name": "r²SCAN by independent particles, moved to HSE06's gap, without excitons, local fields, phonons or spin–orbit coupling", "program": "dft", "known_error": "We have no test on magnets, and in our tests on 54 other crystals with direct gaps over 1.2 eV, it missed the refractive index measured below the gap by 3% on average."}, "notes": ["In a magnet one shift for all transitions is crude, and those within an ion's own shell, which colour many such crystals, are missing.", "HSE06 can open a false gap in a magnetic chalcogenide, pnictide or intermetallic compound of V, Cr, Fe, Co or Ni that is really a metal, or make a real gap far too wide: in one of our tests three times the measured one.", "The onsets share the error of HSE06's gap. In our tests on 44 magnetic insulators of 3d metals, HSE06 missed the measured gap, mostly an edge of absorption, by 0.7 eV on average, and was usually too wide.", "The remaining notes are on the crystal's structure and ground state.", "r²SCAN can choose the wrong magnetic order, or give one to a crystal that really has none."], "caution": "Some of these results are doubtful; see the notes after them.", "values": {"refractive_index_at_long_wavelengths": 2.91, "electronic_permittivity": 8.44, "refractive_index_at_589_nm": 3.42, "refractive_index_at_589_nm_by_polarisation": {"across c": 3.41, "along c": 3.43}, "birefringence_at_long_wavelengths": 0.021, "birefringence_at_589_nm": 0.017, "abbe_number": null, "onset_of_direct_absorption_at_1_per_μm_eV": 2.26, "onset_above_band_gap_eV": 0.41, "onset_of_direct_absorption_at_10_per_μm_eV": 2.4, "direct_absorption_at_589_nm_per_μm": 0.19, "efficiency_of_an_ideal_solar_cell_0.5_μm_thick_by_direct_absorption_percent": 14.9}, "structure": {"cell": {"a": 7.462, "c": 18.253}, "sites": [["Zn", "6c", 0, 0, 0.3758], ["Al", "3a", 0, 0, 0], ["Cr", "9d", 0.5, 0, 0.5], ["Se", "6c", 0, 0, 0.2409], ["Se", "18h", 0.1542, 0.8458, 0.0866]], "relaxed_in": "r²SCAN", "starting_structure": "a calculated one, made by putting other elements into a structure from the Materials Project or the Crystallography Open Database and relaxing it with the learned potential PET-OMat"}, "ground_state": {"method": "r²SCAN", "program": "dft", "energy_above_hull_meV_per_atom": 6, "magnetic_order": "antiferromagnetic"}, "notes_on_the_results": {"notes": ["Every transition is moved up by 0.58 eV, which makes the least direct gap 1.95 eV, as in HSE06. The band gap in HSE06 is 1.84 eV, and without phonons nothing is absorbed between the two.", "The transition across r²SCAN's least direct gap is weak: its Kane energy 2|p|²/m is 0.16 eV, as a mean over polarisations (0.24 across c and 0.00 along c). That is summed over the 2 transitions within about 0.03 eV of the lowest. The first transition at that point whose mean Kane energy is 1 eV or more lies 0.28 eV higher.", "Direct absorption that is under 1 per μm, but can still matter in a thick piece, begins at the least direct gap of 1.95 eV.", "The polarisations' onsets lie close together: their spread, from where one reaches 1 per μm to where all do, is 0.06 eV.", "Up to 9 eV, the mean ε₂, smoothed, has peaks of 8.8 at 3.3 eV and 9.8 at 4.5 eV.", "Light of 589 nm lies above the direct gap, so the index there is the real part of a complex one, which we haven't tested and which can change fast with the wavelength. The mean index rises by 0.1250 from 656 to 486 nm, for an Abbe number of 19.4, which doesn't count, since the crystal absorbs at or near those wavelengths.", "Sunlight (AM1.5G) offers 18.4 mA/cm² above the band gap of 1.84 eV, of which a film 500 nm thick on a mirror, with no reflection at its front, absorbs 10.6 by direct transitions. With only the radiative loss of a perfect absorber with that gap, a film's efficiency would be 14.9%.", "The remaining notes are on the crystal's structure and ground state.", "Without a U, the gap in r²SCAN of a compound with moments on an open d shell can be several times too narrow."]}, "run_times": {"this_property": ["HSE06 single point with band energies (28 atoms, 16 k-points, bands at 2 k-points, spin-polarised): 60 s on 32 vCPUs (AMD EPYC).", "r²SCAN single point with independent-particle optics, 2 runs (28 atoms, 64 k-points, spin-polarised): 36 s (1 k-point for the optics, 70 empty bands) and 36 min (141 empty bands) on 16 vCPUs (AMD EPYC).", "Together these used 10 vCPU-hours."]}}